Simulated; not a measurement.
{"formula": "LiPbUCl6", "space_group": "P-31c", "property": "Bader charges", "method": {"name": "r²SCAN+U (U = 1 eV on uranium), with Bader's analysis of the density", "program": "our DFT code", "known_error": "In our tests on over 100 crystals, our DFT code's and VASP's mean charges of an element differed by 0.01 e in the median, and by about 0.3 e at most, in perchlorates, where our DFT code's match a calculation with all the electrons."}, "notes": ["A Bader charge is not an oxidation state: in a salt it's usually smaller, and in an alloy it also counts how the atoms share the space.", "Our own script averages the atoms' charges, and gives any maximum of the density on a bond between two like atoms of a non-metal or metalloid to those atoms.", "The values leave out spin–orbit coupling.", "The remaining notes are on the crystal's structure and ground state.", "The ground state's moments on uranium are the spins alone, without the orbital moments that spin–orbit coupling brings. The real moments on uranium, and their order, may be quite different, or they may vanish.", "In our tests on UO₂, CeO₂ and CeF₃, the gap in r²SCAN+U was about 1 to 3 eV too narrow (against the measured gaps in Chen and Kaltsoyannis, J. Phys. Chem. C 126, 11426, 2022; Lukens et al., Chemical Science, 2023; and Itoh et al., Journal of Luminescence, 2009).", "With spin–orbit coupling a gap in r²SCAN+U is usually too narrow, so it needn't be nearer the real one than the gap without.", "r²SCAN+U can choose the wrong magnetic order, or give one to a crystal that really has none."], "caution": "The crystal's structure or ground state is in some doubt; see the notes after the results.", "structure": {"cell": {"a": 6.848, "c": 12.58}, "sites": [["Li", "2c", "1/3", "2/3", 0.25], ["Pb", "2b", 0, 0, 0], ["U", "2d", "2/3", "1/3", 0.25], ["Cl", "12i", 0.0194, 0.3605, 0.1306]], "relaxed_in": "r²SCAN+U (U = 1 eV on uranium)", "starting_structure": "a calculated one from the Alexandria database"}, "values": {"mean_charges_e": {"Li": 0.92, "Pb": 1.38, "U": 2.15, "Cl": -0.74}, "mean_basin_volumes_Å3": {"Li": 3.8, "Pb": 24.8, "U": 21.8, "Cl": 33.7}}, "ground_state": {"method": "r²SCAN+U", "program": "our DFT code", "energy_above_hull_meV_per_atom": 53, "magnetic_order": "ferromagnetic", "kind_of_order_is_decided_in_this_method": false}, "notes_on_the_results": {"notes": ["The remaining notes are on the crystal's structure and ground state.", "The magnetic order is undecided, since the lowest states are too close to rank with confidence.", "The gap depends on the order: in r²SCAN+U and on the same k-points, another state, with opposed spins and no net moment, has a gap that is 0.12 eV wider."]}, "run_times": {"this_property": ["Our DFT code, r²SCAN+U single point with Bader charges (18 atoms, 75 k-points, spin-polarised): 34 s on 16 vCPUs (Intel Xeon)."]}}